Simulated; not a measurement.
{"formula": "Mg4Pt3Ag", "space_group": "R-3m", "property": "relaxed structure and formation energy", "method": {"name": "r²SCAN", "program": "our DFT code", "known_error": "On alloys and other crystals with few anions or none in our tests, it missed measured formation enthalpies by 0.05 eV per atom and volumes by 1.5% on average. Its competing phases and elements may have used any of our builds. Put on one zero, their energies agreed within 0.13 meV per atom in nine of ten, but about one magnetic run in fifty ended in another state."}, "notes": ["A learned potential took the relaxation's first steps, and DFT finished it. No distortion of lower symmetry was looked for, except any that an order of spins or orbitals brings, so the crystal may be unstable against one.", "The values with spin–orbit coupling rest on a further run, with no atom moved. All the others leave it out. In our tests on six compounds, our DFT code and VASP differed by 0.01 eV per atom on average in the coupling's effect on the formation energy.", "The hull is built from a list of measured and predicted phases of these elements, in the same method. Most of those were relaxed by a learned potential and then loosely by DFT, which in a few left the potential's cell as it was.", "In our tests the cohesive energies of 22 transition metals missed by 0.4 eV per atom on average, and a compound carries its elements' errors in proportion.", "The states at the Fermi level are averaged over about 0.1 eV.", "A label such as Mg1 counts that element's sites, in the structure's order.", "The formation energy is relative to hcp Mg, fcc Pt and fcc Ag.", "Our list of phases has no other structure of this formula, so none was compared."], "structure": {"cell": {"a": 4.491, "c": 22.026}, "sites": [["Mg", "6c", 0, 0, 0.1226], ["Mg", "6c", 0, 0, 0.3725], ["Pt", "3a", 0, 0, 0], ["Pt", "6c", 0, 0, 0.2489], ["Ag", "3b", 0, 0, 0.5]], "relaxed_in": "r²SCAN", "before_relaxation": {"source": "a calculated one from the Alexandria database", "space_group": "R-3m", "cell": {"a": 4.538, "c": 22.166}, "sites": [["Mg", "6c", 0, 0, 0.1224], ["Mg", "6c", 0, 0, 0.3724], ["Pt", "3a", 0, 0, 0], ["Pt", "6c", 0, 0, 0.2489], ["Ag", "3b", 0, 0, 0.5]]}}, "values": {"formation_energy_eV_per_atom": -0.729, "energy_above_hull_meV_per_atom": 18, "cohesive_energy_eV_per_atom": 4.07, "band_gap_eV": 0.0, "states_at_fermi_level_per_eV_per_atom": 0.31, "unenhanced_sommerfeld_coefficient_mJ_per_K2_per_mol_of_atoms": 0.73, "density_g_per_cm3": 10.24, "volume_Å3_per_atom": 16.03, "magnetic_order": "none", "formation_energy_with_spin_orbit_eV_per_atom": -0.694, "band_gap_with_spin_orbit_eV": 0.0, "states_at_fermi_level_with_spin_orbit_per_eV_per_atom": 0.33, "dimensions_of_bonding": 3, "is_polar": false, "nearest_neighbours_Å": {"Mg–Pt": 2.7, "Mg–Ag": 2.77}, "neighbours": {"Mg1": "5 Pt (1 at 2.70, 3 at 2.73 and 1 at 2.78 Å), 3 Ag at 2.77 Å and 6 Mg (3 at 3.18 and 3 at 3.24 Å)", "Mg2": "7 Pt (1 at 2.72, 3 at 2.73 and 3 at 2.78 Å), 1 Ag at 2.81 Å and 6 Mg (3 at 3.11 and 3 at 3.18 Å)", "Pt1": "8 Mg (2 at 2.70 and 6 at 2.73 Å) and 6 Pt at 3.19 Å", "Pt2": "8 Mg (1 at 2.72, 3 at 2.73 and 4 at 2.78 Å), 3 Ag at 3.16 Å and 3 Pt at 3.19 Å", "Ag": "8 Mg (6 at 2.77 and 2 at 2.81 Å) and 6 Pt at 3.16 Å"}, "lowest_mixture_of_other_formulas": [{"formula": "MgPt", "space_group": "P4/mmm", "share_of_atoms": 0.5, "formation_energy_eV_per_atom": -0.912, "structure_is_by_analogy": true}, {"formula": "Mg2PtAg", "space_group": "Fm-3m", "share_of_atoms": 0.5, "formation_energy_eV_per_atom": -0.583, "structure_is_from": "the Materials Project"}], "energy_above_that_mixture_meV_per_atom": 18}, "notes_on_the_results": {"notes": ["No lower state came from starting with parallel spins."]}, "run_times": {"relaxation_and_ground_state": ["The learned potential PET-MAD, first guess at the structure, which DFT may not use (8 atoms): 13 s on 4 vCPUs (AMD EPYC).", "Our DFT code, r²SCAN single point, 5 runs (8 atoms): from 8 s (75 k-points, spin-polarised) to 14 s (864 k-points) on 4 vCPUs (AMD EPYC), summing to 52 s.", "Our DFT code, r²SCAN relaxation (8 atoms, 338 k-points, 4 steps): 14 s on 4 vCPUs (AMD EPYC).", "Our DFT code, r²SCAN single point with band energies (8 atoms, 392 k-points, bands at 180 k-points): 8 s on 16 vCPUs (AMD EPYC).", "Our DFT code, r²SCAN single point with density of states (8 atoms, 196 k-points, 1,568-point k-mesh for the density of states): 20 s on 4 vCPUs (AMD EPYC).", "Our DFT code, r²SCAN+SOC single point with density of states (8 atoms, 196 k-points, 1,568-point k-mesh for the density of states): 15 s on 16 vCPUs (AMD EPYC).", "Together these used 13 vCPU-minutes."]}}